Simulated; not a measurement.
{"material": "amorphous La₅₄Y₂₄Al₂₂ oxide", "nominal_atomic_percent": {"Al": 8.8, "La": 21.6, "O": 60.0, "Y": 9.6}, "how_its_cells_were_made": "The learned potential PET-MAD-S 1.6 cooled 6 melts of about 100 atoms (starting temperature 3800 to 4400 K) at 84 to 97 K/ps, with its pressure corrected to DFT's, to 45% of their starting temperature, and then to 300 K in a few ps. VASP, in r²SCAN+rVV10 without spin, then relaxed each glass's atoms and volume at 0 K. Springs kept the hot anions from pairing. So fast a quench leaves more disorder than a real glass has, and the composition may really crystallise or unmix.", "cell": "Number 6 of 6. One cell's values scatter about the glass's.", "atoms_in_the_cell": {"Al": 9, "La": 21, "O": 60, "Y": 10}, "structure": {"method": "A learned potential's quench, last relaxed in r²SCAN+rVV10 by our DFT code.", "cubic_cell_side_angstrom": 11.514, "positions_angstrom": {"Al": [[0.8, 9.82, 2.05], [3.1, 1.0, 2.83], [6.31, 6.04, 3.49], [11.21, 9.84, 10.77], [7.23, 3.98, 5.91], [11.09, 0.98, 3.35], [4.99, 6.27, 0.78], [9.94, 4.76, 7.35], [2.33, 5.02, 8.43]], "La": [[8.57, 4.09, 0.13], [6.68, 0.78, 0.38], [7.94, 10.19, 8.31], [1.93, 0.56, 0.09], [4.82, 3.42, 2.6], [4.55, 8.42, 6.68], [11.35, 2.48, 9.53], [0.88, 6.78, 6.57], [11.51, 10.7, 7.78], [8.36, 7.42, 6.35], [9.13, 7.1, 2.41], [2.52, 10.27, 4.94], [6.2, 5.82, 8.78], [11.04, 6.31, 10.04], [7.45, 8.29, 11.07], [5.13, 1.21, 5.91], [1.39, 2.57, 5.8], [7.63, 2.28, 8.65], [8.83, 0.25, 5.52], [4.49, 9.88, 1.53], [2.68, 8.07, 10.37]], "O": [[0.89, 1.38, 7.58], [4.45, 9.22, 3.87], [4.74, 0.86, 2.14], [9.39, 0.53, 7.91], [9.39, 4.74, 2.62], [3.52, 10.52, 10.97], [7.71, 7.8, 8.82], [6.62, 4.0, 10.14], [10.33, 6.45, 7.72], [0.96, 9.14, 6.25], [6.58, 10.38, 10.28], [11.07, 4.35, 6.04], [0.12, 8.75, 9.46], [0.15, 11.48, 10.17], [2.81, 0.95, 4.55], [3.89, 7.59, 1.3], [9.31, 1.01, 3.07], [6.8, 9.27, 6.29], [5.53, 6.91, 10.77], [7.03, 2.83, 1.7], [4.59, 5.75, 3.61], [8.42, 1.81, 10.82], [4.14, 3.13, 4.73], [11.01, 3.95, 11.49], [7.32, 7.36, 4.02], [2.18, 6.8, 8.43], [5.92, 3.51, 6.95], [1.06, 9.5, 0.36], [6.51, 6.09, 1.73], [1.43, 5.38, 2.85], [2.34, 4.56, 6.69], [2.45, 10.94, 2.29], [9.52, 9.78, 11.29], [11.48, 11.49, 1.94], [6.83, 4.5, 4.26], [11.44, 2.63, 3.77], [2.52, 2.38, 1.93], [8.28, 5.06, 6.77], [1.49, 6.22, 11.24], [10.39, 6.94, 4.54], [3.98, 4.73, 8.88], [5.78, 6.44, 6.56], [9.55, 3.82, 8.79], [9.69, 9.52, 6.61], [4.09, 4.73, 0.71], [7.02, 9.91, 1.69], [8.17, 2.55, 5.55], [9.09, 6.51, 0.08], [6.44, 0.43, 7.79], [6.67, 0.22, 4.61], [11.33, 11.45, 4.77], [3.9, 10.9, 6.89], [5.17, 1.39, 10.29], [8.84, 9.83, 3.94], [2.98, 7.03, 5.42], [1.39, 8.82, 3.41], [10.65, 8.97, 2.29], [4.39, 8.81, 8.84], [0.73, 4.52, 8.86], [2.19, 2.73, 10.68]], "Y": [[4.36, 3.37, 10.45], [4.26, 5.0, 5.79], [2.81, 7.06, 3.23], [11.16, 4.82, 3.9], [4.74, 10.97, 9.12], [1.55, 4.31, 0.78], [10.86, 9.14, 4.62], [8.37, 2.96, 3.37], [6.66, 9.61, 4.08], [9.26, 10.59, 1.87]]}}, "density": {"method": "The volume that VASP's r²SCAN+rVV10 gave after the learned potential's quench.", "known_error": "It was 4% from the measured density (root mean square) in 45 oxide glasses and dense films.", "g_per_cm3": 5.45}, "thermal_conductivity": {"method": "Calculated by the harmonic theory of Allen and Feldman, in r²SCAN+rVV10 without spin, by our plane-wave PAW DFT code. That relaxed the cell's atoms again at its volume, to 0.003 eV/Å, and found its force constants by perturbation theory, at 500 eV and Γ. They were interpolated to 4×4×4 wavevectors, with the long-ranged forces of the Born charges. A mode's diffusivity sums its couplings to the others by the heat flux, and we gave that sum's delta function a Gaussian's standard deviation of 0.94 meV, which is four spacings of the lower half of the modes. The modes have Bose–Einstein statistics, and the structure is frozen at every temperature. Anharmonicity, the long free paths of sound waves, any electrons' heat and a film's interfaces are left out.", "known_error": "It usually reads low, and it failed its check on films. For about 55 bulk oxide glasses at room temperature, it gave a median 0.8 of the measured value, and 0.65 to 1.1 for eight in ten. About a quarter of those were measured as diffusivities, which we multiplied by our own heat capacities. For 19 oxide and nitride films the median was 0.8 too, but that range was 0.5 to 1.6, and it predicted the changes between one laboratory's films no better than assuming none. In–Zn and In–Ga–Zn oxides read 0.45 to 0.75, and no oxide of Hf or Zr could be checked. Other temperatures are nearly unchecked, and the cold values can be much lower still, as Si₃N₄'s was at 100 K.", "cautions": ["Some of these results are doubtful; see the notes after them."], "at_300_k_w_per_m_k": 0.788, "along_x_y_and_z_at_300_k_w_per_m_k": [0.753, 0.814, 0.797], "by_temperature_w_per_m_k": {"100 K": 0.444, "150 K": 0.588, "200 K": 0.683, "250 K": 0.746, "300 K": 0.788, "400 K": 0.838, "500 K": 0.865, "600 K": 0.88}, "notes_on_the_results": {"cautions": ["In this cell, some interpolated modes away from Γ are imaginary, and are left out."]}}, "dielectric_response": {"method": "Perturbation theory in r²SCAN+rVV10 by our DFT code, on a shifted 2×2×2 mesh, with the ions' part from the harmonic modes at Γ. One soft mode can dominate that part in a cell.", "known_error": "These weren't themselves checked against measurements. In 356 oxide cells both constants were a median 2% above those of a method in VASP, whose static constant erred by about 25% against measured oxides. That one was 1.6 to 1.8 times too high for five of nine films with much La or Zr, and only 0.4 to 0.6 of the four highest measured constants, those of Nb₂O₅, SrTa₂O₆, LaLuO₃ and a bismuth borate.", "electronic_dielectric_constant": 3.92, "static_dielectric_constant": 22.1, "mean_born_charges_e": {"Al": 2.67, "La": 4.02, "O": -2.42, "Y": 3.66}}, "run_times": ["r²SCAN+rVV10 relaxation, perturbation theory with a field and Allen–Feldman sums in our DFT code (100 atoms): 724 s on 16 vCPUs (AMD EPYC)."]}